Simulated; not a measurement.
{"formula": "Y3ONTe2", "space_group": "Pnma", "property": "relaxed structure and formation energy", "method": {"name": "r²SCAN", "program": "dft", "known_error": "On compounds other than oxides and halides in our tests, it missed measured formation enthalpies by 0.06 eV per atom and volumes by 1.6% on average. Its competing phases and elements may have used any of our builds. Put on one zero, their energies agreed within 0.13 meV per atom in nine of ten, but about one magnetic run in fifty ended in another state."}, "notes": ["A learned potential took the relaxation's first steps, and DFT finished it. No distortion of lower symmetry was looked for, except any that an order of spins or orbitals brings, so the crystal may be unstable against one.", "The values with spin–orbit coupling rest on a further run, with no atom moved. All the others leave it out.", "The hull is built from a list of measured and predicted phases of these elements, in the same method. Most of those were relaxed by a learned potential and then loosely by DFT, which in a few left the potential's cell as it was.", "In our tests the cohesive energies of 22 transition metals missed by 0.4 eV per atom on average, and a compound carries its elements' errors in proportion.", "A label such as Y1 counts that element's sites, in the structure's order.", "Our list of phases has no other structure of this formula, so none was compared.", "The gap in r²SCAN is typically 20 to 30% too narrow, by our tests."], "structure": {"cell": {"a": 13.313, "b": 4.056, "c": 12.116}, "sites": [["Y", "4c", 0.0199, 0.25, 0.1193], ["Y", "4c", 0.1881, 0.25, 0.853], ["Y", "4c", 0.395, 0.25, 0.1164], ["O", "4c", 0.04, 0.25, 0.9336], ["N", "4c", 0.3688, 0.25, 0.2902], ["Te", "4c", 0.2718, 0.25, 0.5724], ["Te", "4c", 0.4328, 0.25, 0.8491]], "relaxed_in": "r²SCAN", "before_relaxation": {"source": "a guess, made by putting other elements into another crystal's structure, and relaxing or resizing it with learned potentials", "space_group": "Pnma", "cell": {"a": 13.367, "b": 4.06, "c": 12.052}, "sites": [["Y", "4c", 0.0204, 0.25, 0.1197], ["Y", "4c", 0.187, 0.25, 0.8519], ["Y", "4c", 0.3958, 0.25, 0.1161], ["O", "4c", 0.0396, 0.25, 0.9333], ["N", "4c", 0.3695, 0.25, 0.2908], ["Te", "4c", 0.2704, 0.25, 0.5744], ["Te", "4c", 0.4327, 0.25, 0.8487]]}}, "values": {"formation_energy_eV_per_atom": -2.337, "energy_above_hull_meV_per_atom": 0, "cohesive_energy_eV_per_atom": 5.84, "band_gap_eV": 1.44, "gap_is_direct": false, "least_direct_gap_eV": 1.46, "density_g_per_cm3": 5.6, "volume_Å3_per_atom": 23.36, "magnetic_order": "none", "formation_energy_with_spin_orbit_eV_per_atom": -2.332, "band_gap_with_spin_orbit_eV": 1.37, "least_direct_gap_with_spin_orbit_eV": 1.39, "dimensions_of_bonding": 3, "is_polar": false, "nearest_neighbours_Å": {"Y–N": 2.13, "Y–O": 2.2, "Y–Te": 3.05}, "neighbours": {"Y1": "3 O at 2.27 Å, 1 N at 2.29 Å, 2 Y at 3.45 Å and 4 Te (2 at 3.48 and 2 at 3.50 Å) [YO₃NTe₄ square antiprism; 1 more Te at 4.04 Å]", "Y2": "1 O at 2.20 Å, 2 N at 2.29 Å, 4 Te (1 at 3.26, 2 at 3.39 and 1 at 3.58 Å) and 2 Y at 3.45 Å [1 more Te at 4.19 Å]", "Y3": "1 N at 2.13 Å and 5 Te (2 at 3.05, 2 at 3.09 and 1 at 3.28 Å) [YNTe₅ octahedron, uneven bonds, angles 82 to 97°]", "O": "4 Y (1 at 2.20 and 3 at 2.27 Å)", "N": "4 Y (1 at 2.13 and 3 at 2.29 Å)", "Te1": "7 Y at 3.05 to 3.58 Å", "Te2": "6 Y at 3.09 to 3.50 Å"}, "lowest_mixture_of_other_formulas": [{"formula": "Y4N2Te3", "space_group": "P2_1/c", "share_of_atoms": 0.643, "formation_energy_eV_per_atom": -1.822, "structure_is_by_analogy": true}, {"formula": "Y2O2Te", "space_group": "I4/mmm", "share_of_atoms": 0.357, "formation_energy_eV_per_atom": -3.255, "structure_is_from": "the Materials Project"}], "energy_above_that_mixture_meV_per_atom": -3}, "notes_on_the_results": {"notes": ["Through its 3 O, 1 N and 4 Te, Y1 shares faces with 4 Y, edges with 7 Y, and corners with 8 Y. Through its 1 O, 2 N and 4 Te, Y2 shares faces with 2 Y, edges with 8 Y, and corners with 10 Y. Through its 1 N and 5 Te, Y3 shares faces with 2 Y, edges with 7 Y, and corners with 10 Y (Y–Te–Y 111 to 160°).", "The formation energy is relative to hcp Y (ferromagnetic in r²SCAN, unlike the real metal; the moments lower that metal by about 40 meV per Y atom), O₂ molecules, N₂ molecules and trigonal Te.", "The relaxed crystal is itself among the listed phases, one built by analogy with a form of Gd₃ONTe₂.", "No moments survive from a start with parallel spins.", "The band gap is indirect, from a point near k = (0, 0, 0.39) to the zone-boundary point k = (0.5, 0, 0.5). At their nearest, the two edges' k-points lie 0.24 Å⁻¹ apart. The least direct gap lies at a point near k = (0.22, 0, 0.33). Here k is in the reciprocal axes of the conventional cell."]}, "run_times": {"relaxation_and_ground_state": ["The learned potential PET-MAD, first guess at the structure, which DFT may not use (28 atoms): 14 s on 4 vCPUs (AMD EPYC).", "r²SCAN single point, 2 runs (28 atoms): 18 s (12 k-points) and 41 s (20 k-points, spin-polarised) on 4 vCPUs (AMD EPYC).", "r²SCAN single point (28 atoms, 81 k-points): 15 s on 16 vCPUs (AMD EPYC).", "r²SCAN relaxation (28 atoms, 20 k-points, 5 steps): 15 s on 16 vCPUs (AMD EPYC).", "r²SCAN single point with band energies, 3 runs (28 atoms, 20 k-points): from 15 s (bands at 21 k-points) to 27 s (bands at 56 k-points) on 16 vCPUs (AMD EPYC), summing to 61 s.", "r²SCAN+SOC single point with band energies (28 atoms, 12 k-points, bands at 14 k-points): 36 s on 16 vCPUs (AMD EPYC).", "Together these used 39 vCPU-minutes."]}}